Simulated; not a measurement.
{"series": "Pairs of In on a site of Cd with a defect on a site of Cd in zinc-blende CdTe, at the charge 0", "what_changes": "the partner", "about": "These values are gathered from the members' own records, and the series may have further members that aren't given here. A pair of members is compared in the methods that have both. The methods disagree on it if two put it in opposite orders, each by more than any stated margin, and it's otherwise too close to tell if one is within that margin. Signs are counted likewise. A percentage is null where the mean size is within the margin. Agreement between methods doesn't show that they're right.", "quantities": [{"quantity": "the relaxation volume, in Å³", "methods_and_checks": ["Plane-wave PAW DFT, from supercells' stresses, with each method on its own lattice. Against measurements, and as a share of their mean size, HSE06 missed the volumes of 12 dopants in Si, Ge, GaAs and diamond by 20% on average, the pressure shifts of 16 levels in Si, Ge, GaAs and InP by 19%, and the traceless dipoles of 6 defects in Si and diamond by 26%, with every clear sign right. Most of those levels' shifts are largely the band's own. No other host was checked, and so no oxide or nitride."], "members": [{"member": "Ag on a site of Cd", "HSE06": -2.8, "DD-r²SCAN": -2.9, "r²SCAN": -3.1}, {"member": "Na on a site of Cd", "HSE06": 12.0, "DD-r²SCAN": 11.5, "r²SCAN": 11.8}], "agreement": {"margin": 0.7, "all methods": {"on_each_member's_sign": {"agree": 2, "disagree": 0}, "on_each_pair's_order": {"agree": 1, "disagree": 0}}, "DD-r²SCAN against HSE06": {"on_each_member's_sign": {"agree": 2, "disagree": 0}, "on_each_pair's_order": {"agree": 1, "disagree": 0}, "mean_difference": -0.3, "mean_absolute_difference_as_percent_of_the_mean_size": 4.1, "mean_absolute_difference_in_changes_between_members_as_percent_of_their_mean_size": 2.7}, "r²SCAN against HSE06": {"on_each_member's_sign": {"agree": 2, "disagree": 0}, "on_each_pair's_order": {"agree": 1, "disagree": 0}, "mean_difference": -0.25, "mean_absolute_difference_as_percent_of_the_mean_size": 3.4, "mean_absolute_difference_in_changes_between_members_as_percent_of_their_mean_size": 0.7}}}]}